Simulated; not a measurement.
{"formula": "C6H6N4O", "space_group": "P2_1/c", "property": "refractive index and optical absorption", "method": {"name": "r²SCAN+rVV10 by independent particles, moved to HSE06's gap, without excitons, local fields, phonons or spin–orbit coupling", "program": "dft", "known_error": "In our tests on three crystals of molecules or rare-gas atoms the refractive index was 6 to 9% too high, partly because their relaxed cells are denser than the measured ones."}, "notes": ["Local fields, which are strong in a molecule or a molecular ion, would lower the index most along its bonds, and can halve the birefringence, though they hardly changed a carbonate's.", "The onsets rest on HSE06's gap, which is too narrow in such crystals, and leave out excitons, which lower a real edge and so take back much of that error, or reverse it. In our two tests, that gap lay 0.3 and 0.4 eV above the measured edge of absorption.", "Coordinates of k are in the reciprocal axes of the conventional cell.", "The remaining notes are on the crystal's structure and ground state.", "In a crystal of molecules, the gap in r²SCAN+rVV10 was typically 35 to 45% narrower than by G₀W₀ in our tests."], "structure": {"cell": {"a": 4.628, "b": 17.034, "c": 8.613, "beta": 90.99}, "sites": [["C", "4e", 0.0144, 0.1981, 0.2633], ["C", "4e", 0.1584, 0.1466, 0.878], ["C", "4e", 0.24, 0.2129, 0.3713], ["C", "4e", 0.2922, 0.0689, 0.9152], ["C", "4e", 0.297, 0.0735, 0.3994], ["C", "4e", 0.3753, 0.151, 0.4454], ["H", "4e", 0.2096, 0.025, 0.8339], ["H", "4e", 0.2232, 0.0525, 0.0317], ["H", "4e", 0.3282, 0.61, 0.8932], ["H", "4e", 0.3598, 0.7111, 0.9011], ["H", "4e", 0.527, 0.071, 0.9139], ["H", "4e", 0.453, 0.7004, 0.5798], ["O", "4e", 0.0942, 0.6542, 0.666], ["N", "4e", 0.1708, 0.6821, 0.324], ["N", "4e", 0.2383, 0.0101, 0.3633], ["N", "4e", 0.3319, 0.2103, 0.9007], ["N", "4e", 0.4134, 0.658, 0.9462]], "relaxed_in": "r²SCAN+rVV10", "starting_structure": "a measured one from the Crystallography Open Database"}, "values": {"refractive_index_at_long_wavelengths": 1.82, "electronic_permittivity": 3.31, "refractive_index_at_589_nm": 1.94, "refractive_index_at_589_nm_by_polarisation": {"at 37° from c": 1.5, "along b": 2.08, "at 38° from a": 2.17}, "birefringence_at_long_wavelengths": 0.514, "birefringence_at_589_nm": 0.664, "abbe_number": 6.5, "onset_of_direct_absorption_at_1_per_μm_eV": 2.91, "onset_above_band_gap_eV": 0.0, "onset_of_direct_absorption_at_10_per_μm_eV": 3.02, "direct_absorption_at_589_nm_per_μm": 0, "efficiency_of_an_ideal_solar_cell_0.5_μm_thick_by_direct_absorption_percent": 5.7}, "ground_state": {"method": "r²SCAN+rVV10", "program": "dft", "energy_above_hull_meV_per_atom": 262, "magnetic_order": "none"}, "notes_on_the_results": {"notes": ["Every transition is moved up by 0.75 eV, which makes the least direct gap 2.91 eV, as in HSE06. That is also its band gap.", "The transition across r²SCAN+rVV10's least direct gap, at the zone-boundary point k = (0.5, 0, 0), is weak: its Kane energy 2|p|²/m is 0.83 eV, as a mean over polarisations. The first transition at that point whose mean Kane energy is 1 eV or more lies 0.12 eV higher.", "Some polarisation reaches 1 per μm at 2.91 eV, and at 3.29 eV all of them do, a spread of 0.38 eV. The first polarisation lies at 33° from a and the last at 31° from c, 89° apart.", "Up to 10 eV, the mean ε₂, smoothed by 0.1 eV, has 7 peaks, of which the lowest in energy and the most prominent are 3.3 at 3.3 eV, 3.5 at 3.8 eV, 2.1 at 5.9 eV and 2.9 at 6.8 eV.", "Sunlight (AM1.5G) offers 2.4 mA/cm² above the band gap of 2.91 eV, of which a film 500 nm thick on a mirror, with no reflection at its front, absorbs 2.4. With only the radiative loss of a perfect absorber with that gap, a film's efficiency would be 5.7%.", "The remaining notes are on the crystal's structure and ground state.", "Its volume ends 7% smaller than in the measured structure from which it began. The calculation leaves out thermal and zero-point expansion."]}, "run_times": {"this_property": ["HSE06 single point with band energies (68 atoms, 18 k-points, bands at 6 k-points): 65 s on 32 vCPUs (Intel Xeon).", "r²SCAN+rVV10 single point with independent-particle optics (68 atoms, 24 k-points, 276 bands, k·p interpolation between the k-points): 62 s on 16 vCPUs (AMD EPYC).", "r²SCAN+rVV10 single point with independent-particle optics (68 atoms, 24 k-points, 1 k-point for the optics, 88 empty bands): 23 s on 16 vCPUs (AMD EPYC).", "Together these used 57 vCPU-minutes."]}}